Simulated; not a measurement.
{"formula": "HfNi4Rh", "space_group": "F-43m", "property": "relaxed structure and formation energy", "method": {"name": "r²SCAN", "program": "dft", "known_error": "On magnetic metals in our tests, it missed measured formation enthalpies by 0.08 eV per atom and volumes by 2% on average. Its competing phases and elements may have used any of our builds. Put on one zero, their energies agreed within 0.13 meV per atom in nine of ten, but about one magnetic run in fifty ended in another state."}, "notes": ["A learned potential took the relaxation's first steps, and DFT finished it. No distortion of lower symmetry was looked for, except any that an order of spins or orbitals brings, so the crystal may be unstable against one.", "The values with spin–orbit coupling rest on a further run, with no atom moved and the spins started along c. All the others leave it out.", "The hull is built from a list of measured and predicted phases of these elements, in the same method. Most of those were relaxed by a learned potential and then loosely by DFT, which in a few left the potential's cell as it was.", "In our tests the cohesive energies of 22 transition metals missed by 0.4 eV per atom on average, and a compound carries its elements' errors in proportion.", "The states at the Fermi level are averaged over about 0.1 eV.", "The formation energy is relative to hcp Hf, ferromagnetic fcc Ni and fcc Rh.", "Our list of phases has no other structure of this formula, so none was compared.", "The magnetic orders were compared without spin–orbit coupling, which is strong on Rh, and can change which is lowest."], "caution": "Some of these results are doubtful; see the notes after them.", "values": {"formation_energy_eV_per_atom": -0.395, "energy_above_hull_meV_per_atom": 11, "cohesive_energy_eV_per_atom": 5.46, "band_gap_eV": 0.0, "states_at_fermi_level_per_eV_per_atom": 0.83, "unenhanced_sommerfeld_coefficient_mJ_per_K2_per_mol_of_atoms": 1.95, "density_g_per_cm3": 11.48, "volume_Å3_per_atom": 12.45, "magnetic_order": "ferromagnetic", "kind_of_order_is_decided_in_this_method": true, "net_moment_μB_per_formula_unit": 1.87, "formation_energy_with_spin_orbit_eV_per_atom": -0.398, "band_gap_with_spin_orbit_eV": 0.0, "states_at_fermi_level_with_spin_orbit_per_eV_per_atom": 0.76, "dimensions_of_bonding": 3, "is_polar": false, "nearest_neighbours_Å": {"Ni–Ni": 2.34, "Hf–Ni": 2.77, "Ni–Rh": 2.77}, "neighbours": {"Hf": "12 Ni at 2.77 Å and 4 Rh at 2.89 Å", "Ni": "6 Ni (3 at 2.34 and 3 at 2.39 Å), 3 Rh at 2.77 Å and 3 Hf at 2.77 Å [icosahedron]", "Rh": "12 Ni at 2.77 Å and 4 Hf at 2.89 Å"}, "lowest_mixture_of_other_formulas": [{"formula": "HfNi2Rh", "space_group": "P4/mmm", "share_of_atoms": 0.667, "formation_energy_eV_per_atom": -0.609, "structure_is_from": "Alexandria"}, {"formula": "Ni", "share_of_atoms": 0.333}], "energy_above_that_mixture_meV_per_atom": 11}, "structure": {"cell": {"a": 6.685}, "sites": [["Hf", "4a", 0, 0, 0], ["Ni", "16e", 0.6236, 0.6236, 0.6236], ["Rh", "4c", 0.25, 0.25, 0.25]], "relaxed_in": "r²SCAN", "before_relaxation": {"source": "a calculated one from the Alexandria database", "space_group": "F-43m", "cell": {"a": 6.745}, "sites": [["Hf", "4a", 0, 0, 0], ["Ni", "16e", 0.6241, 0.6241, 0.6241], ["Rh", "4c", 0.25, 0.25, 0.25]]}}, "notes_on_the_results": {"notes": ["The relaxed crystal is itself among the listed phases, one from Alexandria.", "DFT often gives a metal weak moments that the real one lacks, so this one's may not be real."]}, "run_times": {"relaxation_and_ground_state": ["The learned potential PET-OMat, first guess at the structure, which DFT may not use (6 atoms): 10 s on 4 vCPUs (AMD EPYC).", "r²SCAN single point, 10 runs: from 7 s (6 atoms, 9×9×9 k-mesh, light settings) to 87 s (12 atoms, 432 k-points, spin-polarised, light settings) on 4 vCPUs (AMD EPYC), summing to 4.0 min.", "r²SCAN single point, 4 runs (12 atoms, spin-polarised): from 12 s to 26 s (both of those: 432 k-points, light settings) on 16 vCPUs (AMD EPYC), summing to 79 s.", "r²SCAN relaxation (6 atoms, 8×8×8 k-mesh, spin-polarised, 4 steps): 19 s on 4 vCPUs (AMD EPYC).", "r²SCAN relaxation (12 atoms, 256 k-points, spin-polarised, 5 steps): 28 s on 16 vCPUs (AMD EPYC).", "r²SCAN single point (12 atoms, 432 k-points, spin-polarised, light settings): 14 min on 4 vCPUs (AMD EPYC).", "r²SCAN single point (12 atoms, 432 k-points, spin-polarised, light settings): 7.2 min on 16 vCPUs (AMD EPYC).", "r²SCAN single point with band energies (6 atoms, 12×12×12 k-mesh, bands at 108 k-points, spin-polarised): 33 s on 4 vCPUs (AMD EPYC).", "r²SCAN single point with density of states (6 atoms, 6×6×6 k-mesh, 12×12×12 k-mesh for the density of states, spin-polarised): 18 s on 4 vCPUs (AMD EPYC).", "r²SCAN+SOC single point with density of states (6 atoms, 6×6×6 k-mesh, 12×12×12 k-mesh for the density of states): 27 s on 16 vCPUs (AMD EPYC).", "Together these used 3.8 vCPU-hours."]}}